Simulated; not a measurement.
{"formula": "TiFe3", "space_group": "Fm-3m", "property": "Bader charges", "method": {"name": "r²SCAN, with Bader's analysis of the density", "program": "our DFT code", "known_error": "In our tests on over 100 crystals, our DFT code's and VASP's mean charges of an element differed by 0.01 e in the median, and by about 0.3 e at most, in perchlorates, where our DFT code's match a calculation with all the electrons."}, "notes": ["Sites are numbered by element in the order of the structure's list, and are given only where an element's atoms differ by 0.05 e or more.", "A Bader charge is not an oxidation state: in a salt it's usually smaller, and in an alloy it also counts how the atoms share the space.", "Our own script averages the atoms' charges, and gives any maximum of the density on a bond between two like atoms of a non-metal or metalloid to those atoms.", "Electrons between the atoms, as in an electride, count as an atom's unless the density has a maximum there.", "The remaining notes are on the crystal's structure and ground state.", "r²SCAN puts the magnetic metals Cr, Fe and Co too low in energy beside many of their compounds, so one that has been made can seem unstable, most of all where that element is among its competing phases.", "r²SCAN can give a metal moments that are too large, or that the real one lacks, and can choose the wrong order."], "structure": {"cell": {"a": 5.837}, "sites": [["Ti", "4a", 0, 0, 0], ["Fe", "4b", 0.5, 0.5, 0.5], ["Fe", "8c", 0.25, 0.25, 0.25]], "relaxed_in": "r²SCAN", "starting_structure": "a calculated one from the Open Quantum Materials Database"}, "values": {"mean_charges_e": {"Ti": 1.24, "Fe": -0.41}, "charges_of_unlike_sites_e": {"Fe1": -0.23, "Fe2": -0.5}, "mean_basin_volumes_Å3": {"Ti": 9.6, "Fe": 13.4}}, "ground_state": {"method": "r²SCAN", "program": "our DFT code", "energy_above_hull_meV_per_atom": 47, "magnetic_order": "ferrimagnetic"}, "run_times": {"this_property": ["Our DFT code, r²SCAN single point with Bader charges (4 atoms, 16×16×16 k-mesh, spin-polarised): 47 s on 4 vCPUs (AMD EPYC)."]}}